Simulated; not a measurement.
{"formula": "Fr3Lu(PO4)2", "space_group": "P-3m1", "property": "point defect", "of": {"defect": "C on O's site", "site": ["O", "6i", 0.1865, 0.8135, 0.6382]}, "method": {"name": "r²SCAN supercell at one k-point, searched from several starting structures in PBEsol, corrected for its size, and set against HSE06's band edges", "program": "VASP 6.6.1, with our DFT code for the band edges and the permittivity, and pydefect 0.10.1 for the correction", "known_error": "Twenty-four acceptors' levels were 0.26 eV from measured ones on average, and mostly too deep; formation energies were 0.5 eV off for Schottky and Frenkel pairs, nearly all in halides, and a like calculation of neutral oxygen vacancies was 0.8 eV off."}, "notes": ["The remaining notes are on the crystal's structure and ground state.", "Nearly all the compounds of Fr from which the hull is built are copies of like elements' compounds, so a missing competing phase is likelier than usual.", "The gap in r²SCAN is typically 20 to 30% too narrow, by our tests."], "caution": "Some of these results are doubtful; see the notes after them.", "values": {"stable_charges": null, "transition_levels": null, "formation_energy_with_fermi_level_at_valence_band_top_eV": null, "formation_energy_with_fermi_level_in_mid_gap_eV": null}, "structure": {"cell": {"a": 5.768, "c": 8.76}, "sites": [["Fr", "1a", 0, 0, 0], ["Fr", "2d", "1/3", "2/3", 0.2264], ["Lu", "1b", 0, 0, 0.5], ["P", "2d", "1/3", "2/3", 0.6967], ["O", "2d", "1/3", "2/3", 0.8714], ["O", "6i", 0.1865, 0.8135, 0.6382]], "relaxed_in": "r²SCAN", "starting_structure": "a guess, made by putting other elements into a known structure and scaling its cell"}, "ground_state": {"method": "r²SCAN", "program": "our DFT code", "energy_above_hull_meV_per_atom": 0, "magnetic_order": "none"}, "notes_on_the_results": {"notes": ["Charges from +4 to −2 were calculated, in a supercell of 56 atoms whose images lie 10.5 Å apart. There, at one mean-value k-point, away from Γ, VASP relaxed 24 defect structures with PBEsol, and then, with r²SCAN, the best at each charge that the defect held. A relaxation stops, often at its first step in the second functional, once it is predicted to gain under 4 meV more in the first or 8 meV in the second, and that gain is counted. One that runs out of steps may have up to 50 meV left. The size correction (after Kumagai and Oba) uses a static permittivity of 9.5 to 11.4 by axis. Of two sites it is on the one that is lowest at a charge of −2, by 0.47 eV in PBEsol. Its other charges were started only there, and on another site its levels may differ.", "The band edges are HSE06's, by our DFT code, 6.1 eV apart. Aligned by the mean electrostatic potential, HSE06's valence-band top lies 0.81 eV below r²SCAN's, and its conduction-band bottom 0.09 eV above r²SCAN's, whose gap is 5.17 eV with the supercell's settings. These values leave out spin–orbit coupling, which hardly changes the ground state's gap. Unless it is said below, a deep level stays put while those edges move, so its depth changes by that edge's shift.", "The defect's levels aren't settled, since at a charge of +4 and +2 the whole cell rearranged. Started from the same rearrangement, the perfect supercell gains nothing that matters in PBEsol, so the rearrangement is the defect's own, and reaches too far for this cell.", "The study goes on without counting those runs of the defect, so none of the numbers below is settled. As the Fermi level rises through the gap, the defect's charge goes from +4 to +3, then +2, then +1, then 0, then −1, then −2. (+4/+3) lies 0.95 eV above the valence-band top and 5.13 eV below the conduction-band bottom. (+3/+2) lies 2.01 eV above the valence-band top and 4.07 eV below the conduction-band bottom. (+2/+1) lies 2.08 eV above the valence-band top and 4.00 eV below the conduction-band bottom. (+1/0) lies 2.09 eV above the valence-band top and 3.99 eV below the conduction-band bottom. (0/−1) lies 4.05 eV above the valence-band top and 2.03 eV below the conduction-band bottom. (−1/−2) lies 5.06 eV above the valence-band top and 1.02 eV below the conduction-band bottom.", "At a charge of −2, it has 1 P at 1.64 Å and 1 Lu at 2.14 Å, where O had 1 P at 1.55 Å and 1 Lu at 2.22 Å. At a charge of −1, with one unpaired electron and 70% of the atoms' spin on one C, it has 1 P at 1.70 Å and 1 Lu at 2.26 Å, where O had 1 P at 1.55 Å and 1 Lu at 2.22 Å. At a charge of 0, with two unpaired electrons and 73% of the atoms' spin on one C, it has 1 P at 1.75 Å and 1 Lu at 2.40 Å, where O had 1 P at 1.55 Å and 1 Lu at 2.22 Å. At a charge of +1, with one unpaired electron and 67% of the atoms' spin on one C, it has 1 O at 1.46 Å and 1 Lu at 2.32 Å, where O had 1 P at 1.55 Å and 1 Lu at 2.22 Å (of which 1 P is now 1.79 Å away), and lies 0.7 Å off the site, and 2 O atoms have moved 0.9 to 1.0 Å towards the defect's site. At a charge of +2, it has 1 O at 1.31 Å and 1 Lu at 2.37 Å, where O had 1 P at 1.55 Å and 1 Lu at 2.22 Å (of which 1 P is now 1.84 Å away), and lies 0.8 Å off the site, and 2 O atoms have moved 0.9 to 1.0 Å towards the defect's site.", "Formation energy, not settled: 3.93 eV with the Fermi level in mid-gap (−3.20 eV at the valence-band top and 0.88 eV at the conduction-band bottom), under the conditions of growth that favour the defect most, with chemical potentials, counted from the elements at 0 K, of 0.00 eV for C and −3.90 eV for O, in equilibrium with elemental C, solid Fr₃PO₄ (structure by analogy), solid Lu₂O₃ from the Materials Project and solid Fr₂P₃ (structure by analogy). Where the energy is below zero, the defect would form until it had moved the Fermi level.", "At a charge of +1 the defect can capture an electron from the conduction-band bottom, which frees 3.99 eV. Its luminescence isn't settled, since with the atoms held the charge of 0 didn't stay on the defect, so these numbers are only for information. The atoms then move, by 14.7 amu^½ Å in mass-weighted distance, and give 4.42 eV to phonons, which is more than that, so it gives off no light. Of that relaxation, 0.33 eV is the correction for the cell's size, mostly for the ions' polarisation beyond it. The motion and its forces are only those within the cell. By the forces that set off that motion, the phonons' mean energy is 6 meV, and so the Huang–Rhys factor is 725. The two states' parabolas cross 0.01 eV up, which is the classical barrier to capture without light. Any error in HSE06's gap passes into these energies.", "At a charge of +4 and +2 at least one starting structure didn't settle, or rearranged the whole cell, and is left out.", "These further numbers aren't settled. States at a charge of +4 and +2 aren't counted, since the whole cell rearranged. If they are counted, then by r²SCAN's own states, at +4, +3, +2, +1, 0, −1 and −2, (+4/0) lies 2.20 eV above the valence-band top, and the uncounted state at a charge of +2 misses being stable by 0.06 eV.", "No charge more positive than +4 was calculated, though it may reach one, so a level may be missing, and the formation energy too high. Each charge's spin was chosen at a k-point that splits degenerate levels, and in PBEsol unless another came close there, so a higher one may be the true one. Only the nearest neighbours are listed, so longer bonds may be left out."]}, "run_times": {"this_property": ["Our DFT code, r²SCAN single point (14 atoms, 48 k-points): 12 s on 4 vCPUs (Intel Xeon).", "Our DFT code, HSE06 single point with band energies (14 atoms, 36 k-points, bands at 2 k-points): 2.6 min on 16 vCPUs (Intel Xeon).", "Our DFT code, r²SCAN single point with band energies (14 atoms, 100 k-points, bands at 4 k-points): 16 s on 4 vCPUs (Intel Xeon).", "Our DFT code, r²SCAN DFPT Γ-point phonons, permittivity and Born charges with their ground state (14 atoms, 48 k-points, 4×4×4 k-mesh for the field's response in a reduced basis): 3.2 min on 16 vCPUs (AMD EPYC).", "pydefect, finite-size charge corrections, 30 runs: 2 to 3 s each on 4 vCPUs, summing to 69 s.", "Its runs, timed or not, include those on the perfect crystal, and any on an element, but not those behind its hull of competing phases."]}}